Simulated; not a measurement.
{"formula": "LaCuO3", "space_group": "Pm-3m", "property": "refractive index and optical absorption", "method": {"name": "r²SCAN by independent particles, moved to HSE06's gap, without excitons, local fields, phonons or spin–orbit coupling", "program": "dft", "known_error": "We have no test on magnets, and in our tests on 54 other crystals with direct gaps over 1.2 eV, it missed the refractive index measured below the gap by 3% on average."}, "notes": ["HSE06 can hold up moments and open a false gap in a compound of more than divalent copper that is really a metal.", "The onsets share the error of HSE06's gap. In our tests on nine magnetic oxides of copper, HSE06's gap was always wider than the measured one, by 1.4 eV on average.", "The remaining notes are on the crystal's structure and ground state.", "A real form can lie above another if it is made at high pressure or temperature. DFT can also misrank two forms, as r²SCAN puts rutile above anatase, and hcp Co above bcc.", "r²SCAN can choose the wrong magnetic order, or give one to a crystal that really has none."], "caution": "Some of these results are doubtful; see the notes after them.", "values": {"refractive_index_at_long_wavelengths": 3.44, "electronic_permittivity": 11.9, "refractive_index_at_589_nm": 5.82, "abbe_number": null, "onset_of_direct_absorption_at_1_per_μm_eV": 2.27, "onset_above_band_gap_eV": 0.72, "onset_of_direct_absorption_at_10_per_μm_eV": 2.27, "direct_absorption_at_589_nm_per_μm": 0, "efficiency_of_an_ideal_solar_cell_0.5_μm_thick_by_direct_absorption_percent": 10.6}, "structure": {"cell": {"a": 3.841}, "sites": [["La", "1a", 0, 0, 0], ["Cu", "1b", 0.5, 0.5, 0.5], ["O", "3c", 0, 0.5, 0.5]], "relaxed_in": "r²SCAN", "starting_structure": "a measured one from the Crystallography Open Database"}, "ground_state": {"method": "r²SCAN", "program": "dft", "energy_above_hull_meV_per_atom": 18, "magnetic_order": "antiferromagnetic"}, "notes_on_the_results": {"notes": ["Every transition is moved up by 1.29 eV, which makes the least direct gap 2.27 eV, as in HSE06. The band gap in HSE06 is 1.54 eV, and without phonons nothing is absorbed between the two.", "The transition across r²SCAN's least direct gap is allowed: its Kane energy 2|p|²/m is 2.1 eV, as a mean over polarisations. Several states lie at each end, and the Kane energy is summed over those at one end.", "Up to 9 eV, the mean ε₂, smoothed, has peaks of 47 at 2.4 eV and 5.9 at 7.1 eV.", "The mean index doesn't rise from 656 nm to 486, where it is 4.71 and 3.16, so it has no Abbe number.", "Sunlight (AM1.5G) offers 27.5 mA/cm² above the band gap of 1.54 eV, of which a film 500 nm thick on a mirror, with no reflection at its front, absorbs 9.5. With only the radiative loss of a perfect absorber with that gap, a film's efficiency would be 10.6%. That counts only direct absorption. With so indirect a gap a real film also absorbs with a phonon's help, as silicon does, and could be far more efficient. That is as uncertain as the absorption near the edge.", "The shift exceeds the gap that it corrects, so the strength of the absorption near the edge is uncertain. Where that absorption is strong, the index is uncertain too, even at long wavelengths. In a magnet one shift for all transitions is crude, and those within an ion's own shell, which colour many such crystals, are missing. Its magnetic order, with its orbitals, has less symmetry than the given structure, and so adds to any difference between polarisations. Domains, or warmth, would average that part out. r²SCAN misplaces the f levels of La, so the transitions from or to them are unreliable.", "The remaining notes are on the crystal's structure and ground state.", "The crystal's relaxation began in space group P4/mmm with 5 atoms in the primitive cell, and ended within 0.03 Å of the higher symmetry of space group Pm-3m.", "The crystal lies 18 meV per atom above another structure of this formula, a measured one (COD 1551940) in space group R-3c.", "Without a U, the gap in r²SCAN of a compound with moments on an open d shell can be several times too narrow."]}, "run_times": {"this_property": ["HSE06 single point with band energies (10 atoms, 75 k-points, bands at 3 k-points, spin-polarised): 1.9 min on 16 vCPUs (AMD EPYC).", "r²SCAN single point with independent-particle optics, 2 runs (10 atoms, 7×7×7 k-mesh, spin-polarised): 34 s (1 k-point for the optics, 37 empty bands) and 17 min (51 empty bands) on 4 vCPUs (Intel Xeon).", "Together these used 1.7 vCPU-hours."]}}